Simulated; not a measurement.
{"formula": "Pt9ZnAl2", "space_group": "P4/mmm", "property": "relaxed structure and formation energy", "method": {"name": "r²SCAN", "program": "our DFT code", "known_error": "On alloys and other crystals with few anions or none in our tests, it missed measured formation enthalpies by 0.05 eV per atom and volumes by 1.5% on average. Its competing phases and elements may have used any of our builds. Put on one zero, their energies agreed within 0.13 meV per atom in nine of ten, but about one magnetic run in fifty ended in another state."}, "notes": ["A learned potential took the relaxation's first steps, and DFT finished it. No distortion of lower symmetry was looked for, except any that an order of spins or orbitals brings, so the crystal may be unstable against one.", "The values with spin–orbit coupling rest on a further run, with no atom moved. All the others leave it out. In our tests on six compounds, our DFT code and VASP differed by 0.01 eV per atom on average in the coupling's effect on the formation energy.", "The hull is built from a list of measured and predicted phases of these elements, in the same method. Most of those were relaxed by a learned potential and then loosely by DFT, which in a few left the potential's cell as it was.", "In our tests the cohesive energies of 22 transition metals missed by 0.4 eV per atom on average, and a compound carries its elements' errors in proportion.", "The states at the Fermi level are averaged over about 0.1 eV.", "A label such as Pt1 counts that element's sites, in the structure's order.", "The formation energy is relative to fcc Pt, hcp Zn and fcc Al.", "Our list of phases has no other structure of this formula, so none was compared."], "structure": {"cell": {"a": 3.895, "c": 11.658}, "sites": [["Pt", "1a", 0, 0, 0], ["Pt", "2e", 0, 0.5, 0.5], ["Pt", "2g", 0, 0, 0.3345], ["Pt", "4i", 0, 0.5, 0.1686], ["Zn", "1c", 0.5, 0.5, 0], ["Al", "2h", 0.5, 0.5, 0.3304]], "relaxed_in": "r²SCAN", "before_relaxation": {"source": "a calculated one from the Alexandria database", "space_group": "P4/mmm", "cell": {"a": 3.924, "c": 11.778}, "sites": [["Pt", "1a", 0, 0, 0], ["Pt", "2e", 0, 0.5, 0.5], ["Pt", "2g", 0, 0, 0.3347], ["Pt", "4i", 0, 0.5, 0.169], ["Zn", "1c", 0.5, 0.5, 0], ["Al", "2h", 0.5, 0.5, 0.3308]]}}, "values": {"formation_energy_eV_per_atom": -0.601, "energy_above_hull_meV_per_atom": 11, "cohesive_energy_eV_per_atom": 5.58, "band_gap_eV": 0.0, "states_at_fermi_level_per_eV_per_atom": 0.75, "unenhanced_sommerfeld_coefficient_mJ_per_K2_per_mol_of_atoms": 1.76, "density_g_per_cm3": 17.61, "volume_Å3_per_atom": 14.74, "magnetic_order": "none", "formation_energy_with_spin_orbit_eV_per_atom": -0.571, "band_gap_with_spin_orbit_eV": 0.0, "states_at_fermi_level_with_spin_orbit_per_eV_per_atom": 0.76, "dimensions_of_bonding": 3, "is_polar": false, "nearest_neighbours_Å": {"Pt–Al": 2.71, "Pt–Pt": 2.74, "Pt–Zn": 2.75}, "neighbours": {"Pt1": "4 Zn at 2.75 Å and 8 Pt at 2.77 Å [cuboctahedron]", "Pt2": "8 Pt (4 at 2.74 and 4 at 2.75 Å) and 4 Al at 2.77 Å [cuboctahedron]", "Pt3": "8 Pt at 2.74 Å and 4 Al at 2.75 Å [cuboctahedron]", "Pt4": "2 Al at 2.71 Å, 8 Pt (2 at 2.74, 4 at 2.75 and 2 at 2.77 Å) and 2 Zn at 2.77 Å [cuboctahedron]", "Zn": "12 Pt (4 at 2.75 and 8 at 2.77 Å) [cuboctahedron]", "Al": "12 Pt (4 at 2.71, 4 at 2.75 and 4 at 2.77 Å) [cuboctahedron]"}, "shortest_distances_of_other_pairs_Å": {"Zn–Al": 3.85, "Zn–Zn": 3.89, "Al–Al": 3.89}, "lowest_mixture_of_other_formulas": [{"formula": "Pt3Al", "space_group": "P4/mbm", "share_of_atoms": 0.667, "formation_energy_eV_per_atom": -0.736, "structure_is_from": "the Materials Project"}, {"formula": "Pt3Zn", "space_group": "Pm-3m", "share_of_atoms": 0.333, "formation_energy_eV_per_atom": -0.364, "structure_is_from": "the Materials Project"}], "energy_above_that_mixture_meV_per_atom": 11}, "notes_on_the_results": {"notes": ["The relaxed crystal is itself among the listed phases, one from Alexandria.", "No lower state came from starting with parallel or opposed spins."]}, "run_times": {"relaxation_and_ground_state": ["The learned potential PET-MAD, first guess at the structure, which DFT may not use (12 atoms): 18 s on 4 vCPUs (AMD EPYC).", "Our DFT code, r²SCAN single point, 11 runs (12 atoms): from 11 s (243 k-points, light settings) to 21 s (243 k-points, spin-polarised, light settings) on 4 vCPUs (AMD EPYC), summing to 3.4 min.", "Our DFT code, r²SCAN single point, 2 runs (12 atoms, 243 k-points, spin-polarised, light settings): 12 to 16 s each on 16 vCPUs (AMD EPYC).", "Our DFT code, r²SCAN relaxation (12 atoms, 200 k-points, 5 steps): 8 s on 16 vCPUs (AMD EPYC).", "Our DFT code, r²SCAN single point with band energies (12 atoms, 256 k-points, bands at 126 k-points): 12 s on 16 vCPUs (AMD EPYC).", "Our DFT code, r²SCAN single point with density of states (12 atoms, 128 k-points, 1,024-point k-mesh for the density of states): 28 s on 4 vCPUs (AMD EPYC).", "Our DFT code, r²SCAN+SOC single point with density of states (12 atoms, 128 k-points, 1,024-point k-mesh for the density of states): 38 s on 16 vCPUs (AMD EPYC).", "Together these used 40 vCPU-minutes."]}}